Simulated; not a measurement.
{"formula": "TiNb3O6", "space_group": "R-3", "property": "surface energy and band edges", "of": {"face": "(1 0 -1 1)", "termination": "O, with O at 0.47 Å and Nb at 0.83 Å beneath it as cut"}, "method": {"name": "r²SCAN+U (U = 1.4 eV on Ti) on a slab, with HSE06 for the band edges that are marked so", "program": "dft", "known_error": "In our tests on ten faces, ionisation energies were on average 0.4 eV off in HSE06 and 0.8 in r²SCAN, and up to 1.1 and 1.7 too low (MgO), and seven faces' affinities 0.3 and 0.4 eV off on average, and up to 0.9 and 1.2; the surface energy is untested. No slab in those tests had a U."}, "notes": ["The cut breaks 4.7 Nb–O (2.22 Å) and 4.7 Ti–O (1.88 Å) bonds per nm², for the two new faces together.", "With a U, the d or f electrons at a face may have several states, and no other was sought.", "The slab is bare and stoichiometric. A learned potential (PET-OMat) chose its cut and starting positions, from which r²SCAN+U relaxed it, with its middle held. A reconstruction may have been missed.", "The remaining notes are on the crystal's structure and ground state.", "In our tests on oxides, the gap in r²SCAN with a U missed measured ones by 0.5 eV on average, and was about as often too wide as too narrow."], "structure": {"cell": {"a": 7.933, "c": 14.421}, "sites": [["Ti", "6c", 0, 0, 0.2266], ["Nb", "18f", 0.0215, 0.2169, 0.4223], ["O", "18f", 0.0271, 0.2063, 0.6732], ["O", "18f", 0.0768, 0.2377, 0.1666]], "relaxed_in": "r²SCAN+U (U = 1.4 eV on Ti)", "starting_structure": "a calculated one from the Materials Project", "slab": {"atoms": 60, "thickness_A": 18.6, "surface_cell": {"a": 6.64, "b": 6.64, "gamma": 106.6}}}, "values": {"surface_energy_J_per_m2": 0.93, "ionisation_energy_eV": 4.63, "electron_affinity_eV": 3.87, "ionisation_energy_hse06_eV": 4.99, "electron_affinity_hse06_eV": 3.62, "gap_at_face_eV": 0.76, "tensile_surface_stress_averaged_over_directions_N_per_m": -0.2, "outer_atoms_move_out_from_slab_middle_A": {"O": -0.06}}, "ground_state": {"method": "r²SCAN+U", "program": "dft", "energy_above_hull_meV_per_atom": 0, "magnetic_order": "none"}, "run_times": {"this_property": ["The learned potential PET-OMat, first guess at the structure, which DFT may not use (20 atoms): 8 s on 4 vCPUs (Intel Xeon).", "The learned potential PET-OMat, screening and relaxations of candidate slabs, 4 runs: from 2.3 min (at most 128 atoms, 1 face) to 11 min (at most 128 atoms, 14 faces) on 16 vCPUs (AMD EPYC), summing to 20 min.", "r²SCAN+U relaxation in a fixed cell, 4 runs (cell with vacuum): from 2.4 min (40 atoms, 16 k-points, 6 steps) to 8.6 min (100 atoms, 12 k-points, 5 steps) on 16 vCPUs (AMD EPYC), summing to 21 min.", "r²SCAN+U relaxation in a fixed cell, 5 runs (cell with vacuum): from 7.6 min (100 atoms, 12 k-points, 4 steps) to 70 min (160 atoms, 12 k-points, 10 steps) on 32 vCPUs, summing to 2.9 h.", "r²SCAN+U single point, 10 runs: from 18 s (20 atoms, 160 k-points) to 6.7 min (100 atoms, 15 k-points, cell with vacuum) on 16 vCPUs (AMD EPYC), summing to 21 min.", "r²SCAN+U single point, 2 runs (20 atoms): 36 s (135 k-points) and 39 s (150 k-points) on 4 vCPUs (AMD EPYC).", "r²SCAN+U single point, 4 runs (cell with vacuum): from 3.4 min (100 atoms, 10 k-points) to 14 min (160 atoms, 27 k-points) on 32 vCPUs, summing to 35 min.", "r²SCAN+U single point with band energies (60 atoms, 25 k-points, bands at 20 k-points, cell with vacuum): 2.2 min on 16 vCPUs (AMD EPYC).", "r²SCAN+U single point with band energies, 2 runs (20 atoms, bands at 1 k-point): 9 s (4×4×4 k-mesh) and 10 s (80 k-points) on 4 vCPUs (AMD EPYC).", "r²SCAN+U single point with band energies, 3 runs (cell with vacuum): from 2.5 min (100 atoms, 15 k-points, bands at 17 k-points) to 30 min (160 atoms, 27 k-points, bands at 11 k-points) on 32 vCPUs, summing to 42 min.", "HSE06 single point, 3 runs: from 40 s (20 atoms, 4×4×4 k-mesh) to 52 min (60 atoms, 6 k-points, cell with vacuum) on 16 vCPUs, summing to 71 min.", "HSE06 single point (100 atoms, 3 k-points, cell with vacuum): 73 min on 32 vCPUs (Intel Xeon).", "HSE06 single point, out of memory (100 atoms, 8 k-points, cell with vacuum): 62 s on 16 vCPUs (AMD EPYC).", "Together these used 208 vCPU-hours.", "These runs were for 4 cuts of its faces together."]}}